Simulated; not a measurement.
{"formula": "C15H11BrO3S", "space_group": "P-1", "property": "Bader charges", "method": {"name": "r²SCAN+rVV10, with Bader's analysis of the density", "program": "our DFT code", "known_error": "In our tests on over 100 crystals, our DFT code's and VASP's mean charges of an element differed by 0.01 e in the median, and by about 0.3 e at most, in perchlorates, where our DFT code's match a calculation with all the electrons."}, "notes": ["Sites are numbered by element in the order of the structure's list, and are given only where an element's atoms differ by 0.05 e or more.", "A Bader charge is not an oxidation state: in a salt it's usually smaller, and in an alloy it also counts how the atoms share the space.", "Our own script averages the atoms' charges, and gives any maximum of the density on a bond between two like atoms of a non-metal or metalloid to those atoms.", "The remaining notes are on the crystal's structure and ground state.", "In a crystal of molecules, the gap in r²SCAN+rVV10 was typically 35 to 45% narrower than by G₀W₀ in our tests."], "structure": {"cell": {"a": 7.393, "b": 9.117, "c": 9.792, "alpha": 84.71, "beta": 88.84, "gamma": 79.14}, "sites": [["C", "2i", 0.0326, 0.485, 0.2881], ["C", "2i", 0.0304, 0.6695, 0.0895], ["C", "2i", 0.0586, 0.1988, 0.0044], ["C", "2i", 0.0591, 0.3954, 0.7991], ["C", "2i", 0.1549, 0.053, 0.3581], ["C", "2i", 0.1807, 0.9069, 0.3215], ["C", "2i", 0.2169, 0.4272, 0.2648], ["C", "2i", 0.2145, 0.6067, 0.0682], ["C", "2i", 0.2156, 0.0699, 0.4872], ["C", "2i", 0.2601, 0.7842, 0.4118], ["C", "2i", 0.2827, 0.1685, 0.6709], ["C", "2i", 0.3071, 0.4879, 0.154], ["C", "2i", 0.2963, 0.9498, 0.5792], ["C", "2i", 0.3182, 0.8033, 0.5416], ["C", "2i", 0.3375, 0.017, 0.6984], ["H", "2i", 0.0409, 0.5605, 0.6262], ["H", "2i", 0.0459, 0.8406, 0.9291], ["H", "2i", 0.0922, 0.1484, 0.2902], ["H", "2i", 0.128, 0.1058, 0.9484], ["H", "2i", 0.1636, 0.2286, 0.0676], ["H", "2i", 0.1398, 0.8873, 0.2201], ["H", "2i", 0.2898, 0.3372, 0.334], ["H", "2i", 0.2871, 0.6552, 0.9836], ["H", "2i", 0.2783, 0.6722, 0.379], ["H", "2i", 0.378, 0.7075, 0.6108], ["H", "2i", 0.4513, 0.4445, 0.1356], ["O", "2i", 0.2071, 0.2031, 0.5426], ["O", "2i", 0.352, 0.4357, 0.6617], ["O", "2i", 0.3966, 0.273, 0.8821], ["S", "2i", 0.2921, 0.3264, 0.759], ["Br", "2i", 0.4445, 0.9092, 0.8562]], "relaxed_in": "r²SCAN+rVV10", "starting_structure": "a measured one from the Crystallography Open Database"}, "values": {"mean_charges_e": {"C": 0.03, "H": 0.07, "O": -1.29, "S": 2.74, "Br": 0.03}, "charges_of_unlike_sites_e": {"C1": -0.03, "C2": 0.01, "C3": -0.02, "C4": -0.22, "C5": 0.02, "C6": -0.02, "C7": -0.02, "C8": -0.01, "C9": 0.44, "C10": -0.02, "C11": 0.32, "C12": -0.02, "C13": 0.02, "C14": -0.01, "C15": -0.03, "H1": 0.1, "H2": 0.02, "H3": 0.08, "H4": 0.03, "H5": 0.06, "H6": 0.06, "H7": 0.08, "H8": 0.06, "H9": 0.09, "H10": 0.09, "H11": 0.07, "O1": -1.14, "O2": -1.36, "O3": -1.38}, "mean_basin_volumes_Å3": {"C": 10.5, "H": 6.5, "O": 16.8, "S": 6.7, "Br": 32.7}}, "ground_state": {"method": "r²SCAN+rVV10", "program": "our DFT code", "energy_above_hull_meV_per_atom": 270, "magnetic_order": "none"}, "notes_on_the_results": {"notes": ["The remaining notes are on the crystal's structure and ground state.", "Its volume ends 6% smaller than in the measured structure from which it began. The calculation leaves out thermal and zero-point expansion."]}, "run_times": {"this_property": ["Our DFT code, r²SCAN+rVV10 single point with Bader charges (62 atoms, 60 k-points): 78 s on 16 vCPUs (Intel Xeon)."]}}